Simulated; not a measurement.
{"formula": "CsRb2Mo3F12", "space_group": "R-3m", "property": "effective masses", "method": {"name": "r²SCAN+U without spin–orbit coupling or phonons, as the bare bands' conductivity masses, averaged over each edge's carriers at 300 K", "program": "The DFT code and BoltzTraP2 26.3.1"}, "notes": ["A carrier's mass is the harmonic mean over directions.", "The distance to the next band is the least at one k-point, among the states within 0.1 eV of the edge.", "A density-of-states mass is that of one band with both spins which would hold as many carriers.", "The moments are held in their order, which a real crystal may have lost at 300 K. Another order, even of nearly the same energy, can halve or double a heavy mass.", "Values are capped at 50 mₑ. A heavier mass is only rough, and the interpolation's noise can make it far too light.", "These masses can depend strongly on the U, and with the same U two codes differed by a quarter in one of our tests. Real carriers in such a crystal may hop as small polarons, which are left out.", "Coordinates of k are in the reciprocal axes of the conventional cell.", "The remaining notes are on the crystal's structure and ground state.", "The gap in r²SCAN+U may be too narrow, but a U on Mo or W can also open a gap in a crystal that is really a metal.", "r²SCAN+U can choose the wrong magnetic order, or give one to a crystal that really has none."], "caution": "Some of these results are doubtful; see the notes after them.", "values": {"electron_mass_mₑ": 2.7, "electron_masses_by_direction_mₑ": {"in the ab plane": 1.8, "along c": 36}, "electron_density_of_states_mass_mₑ": 8.3, "effective_density_of_conduction_states_at_300_K_per_cm3": 6e+20, "conduction_bottom_at": "Γ", "distance_to_the_next_conduction_band_of_its_spin_eV": 0.0, "distance_to_the_conduction_bottom_of_the_other_spin_eV": 0.28, "hole_mass_mₑ": 7.6, "hole_masses_by_direction_mₑ": {"in the ab plane": 5.3, "along c": "over 50"}, "hole_density_of_states_mass_mₑ": 13, "effective_density_of_valence_states_at_300_K_per_cm3": 1.2e+21, "valence_top_at": "zone-boundary point k = (0, 0, 1.5)", "distance_to_the_next_valence_band_of_its_spin_eV": 0.0, "distance_to_the_valence_top_of_the_other_spin_eV": 2.72}, "structure": {"cell": {"a": 7.795, "c": 19.344}, "sites": [["Cs", "3a", 0, 0, 0], ["Rb", "6c", 0, 0, 0.3728], ["Mo", "9d", 0.5, 0, 0.5], ["F", "18h", 0.1307, 0.8693, 0.145], ["F", "18h", 0.1351, 0.8649, 0.7312]], "relaxed_in": "r²SCAN+U (U = 2.7 eV on Mo)", "starting_structure": "a calculated one from the Alexandria database"}, "ground_state": {"method": "r²SCAN+U", "program": "dft", "energy_above_hull_meV_per_atom": 28, "magnetic_order": "ferromagnetic", "kind_of_order_is_decided_in_this_method": false}, "notes_on_the_results": {"notes": ["Two bands of one spin meet at the conduction bottom, to within 5 meV.", "Holes, whose edge lies at the zone-boundary point k = (0, 0, 1.5): 5.31 mₑ in the ab plane and 63 along c, with a harmonic mean of 7.64. Their density-of-states mass, that of one band with both spins which would hold as many carriers as all their valleys do, is 13.5 mₑ. Three bands of one spin meet at the edge, to within 5 meV. The other spin's edge lies about 2.72 eV lower.", "HSE06 puts the conduction bottom in the other spin, so the electrons' masses may differ from these.", "The remaining notes are on the crystal's structure and ground state.", "The magnetic order is undecided, since the lowest states are too close to rank with confidence.", "The gap depends on the order: in r²SCAN+U and on the same k-points, another state, with a net moment of 3.0 μB per formula unit, has a gap that is 0.18 eV narrower."], "on_the_method": {"known_error": "We have no test on magnets or on bands as narrow as its holes', whose masses depend strongly on the functional and the U, and whose real carriers often hop as small polarons."}}, "run_times": {"this_property": ["r²SCAN+U single point with band energies, 6 runs (18 atoms, 128 k-points, spin-polarised): from 17 s (bands at 2 k-points) to 2.3 min (bands at 320 k-points) on 16 vCPUs (Intel Xeon), summing to 5.6 min.", "BoltzTraP2, band interpolation and Boltzmann transport (18 atoms, 12 bands, 427 irreducible k-points): 12 s on 4 vCPUs (AMD EPYC).", "Together these used 91 vCPU-minutes."]}}